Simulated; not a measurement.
{"formula": "Sr2ScRh4As3", "space_group": "P-4m2", "property": "electric field gradients and quadrupole couplings", "method": {"name": "r²SCAN", "program": "dft", "known_error": "In our tests on 74 crystals, 83 quadrupole couplings of various elements lay typically 10% from the measured ones, and within 25% four times in five, though small ones can be far off."}, "notes": ["The gradients are for atoms at rest. Vzz is the tensor's principal value of largest size. A coupling is the size of eQVzz/h, for the isotope's tabulated quadrupole moment Q (Stone, IAEA, INDC(NDS)-0833, 2021). A site's number counts its element's sites in the structure's order."], "caution": "Some of these results are doubtful; see the notes after them.", "structure": {"cell": {"a": 4.164, "c": 10.932}, "sites": [["Sr", "2g", 0, 0.5, 0.2597], ["Sc", "1a", 0, 0, 0], ["Rh", "1c", 0.5, 0.5, 0.5], ["Rh", "1d", 0, 0, 0.5], ["Rh", "2g", 0, 0.5, 0.8547], ["As", "1b", 0.5, 0.5, 0], ["As", "2g", 0, 0.5, 0.6286]], "relaxed_in": "r²SCAN", "starting_structure": "a calculated one from the Alexandria database"}, "values": {"sites": {"Sr": {"Vzz_1e21_V_per_m2": 2.51, "asymmetry": 0.25, "isotope": "87Sr", "quadrupole_coupling_size_MHz": 18.5, "highest_NQR_line_MHz": 3.07}, "Sc": {"Vzz_1e21_V_per_m2": 2.18, "asymmetry": 0.0, "isotope": "45Sc", "quadrupole_coupling_size_MHz": 11.6, "highest_NQR_line_MHz": 2.49}, "Rh1": {"Vzz_1e21_V_per_m2": -2.56, "asymmetry": 0.0}, "Rh2": {"Vzz_1e21_V_per_m2": 0.77, "asymmetry": 0.0}, "Rh3": {"Vzz_1e21_V_per_m2": 19.1, "asymmetry": 0.26}, "As1": {"Vzz_1e21_V_per_m2": 5.27, "asymmetry": 0.0, "Vzz_axis": "along c", "isotope": "75As", "quadrupole_coupling_size_MHz": 39.6, "highest_NQR_line_MHz": 19.8}, "As2": {"Vzz_1e21_V_per_m2": -5.58, "asymmetry": 0.39, "Vzz_axis": "along c (towards a neighbouring Rh)", "isotope": "75As", "quadrupole_coupling_size_MHz": 42.0, "highest_NQR_line_MHz": 21.5}}}, "ground_state": {"method": "r²SCAN", "program": "dft", "energy_above_hull_meV_per_atom": 57, "magnetic_order": "none"}, "notes_on_the_results": {"notes": ["By Löwdin's projections, As1's p orbital along the axis of Vzz holds 1.22 electrons, and the two across it 1.30 each on average; As2's p orbital along the axis of Vzz holds 1.21 electrons, and the two across it 1.17 each on average. These counts move charge from anions to cations, so they compare only between sites with like neighbours, and to about 0.03 electron. In our tests an imbalance of under 0.2 electron followed the gradient poorly.", "At Sr, Sc, Rh1, Rh2 and Rh3, a coarser mesh of k-points may change the gradient by up to a quarter, or by 0.04 × 10²¹ V/m² where it is small."]}, "run_times": {"this_property": ["r²SCAN single point with electric field gradients (10 atoms, 2,000 k-points): 27 s on 16 vCPUs (AMD EPYC).", "r²SCAN single point with electric field gradients (10 atoms, 968 k-points): 41 s on 4 vCPUs (AMD EPYC).", "r²SCAN single point (10 atoms, 432 k-points): 33 s on 4 vCPUs (AMD EPYC).", "Together these used 12 vCPU-minutes."]}}